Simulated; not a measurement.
{"formula": "Y3TeO7", "space_group": "Cmcm", "property": "plasma frequency and Fermi velocity", "method": {"name": "r²SCAN", "program": "The DFT code and BoltzTraP2 26.3.1", "known_error": "In our tests on 28 metals, its plasma frequencies missed the measured ones by 13% in the median and were mostly too high, most of all in the magnets Fe and FeSn, at 1.7 and 2.6 times the measured."}, "notes": ["BoltzTraP2 interpolated the bands from 2088 irreducible k-points. The sums over the Fermi surface are at 300 K, without spin–orbit coupling. The plasma frequency is Drude's, unscreened. All electrons are taken to have one mean free path λ, which isn't calculated. Correlations that make electrons heavier are left out."], "caution": "The crystal's structure or ground state is in some doubt; see the notes after the results.", "structure": {"cell": {"a": 7.472, "b": 10.55, "c": 7.584}, "sites": [["Y", "4a", 0, 0, 0], ["Y", "8g", 0.235, 0.2643, 0.25], ["Te", "4b", 0, 0.5, 0], ["O", "4c", 0, 0.1386, 0.25], ["O", "4c", 0, 0.4322, 0.25], ["O", "4c", 0, 0.8696, 0.25], ["O", "16h", 0.2038, 0.3743, 0.5285]], "relaxed_in": "r²SCAN", "starting_structure": "a calculated one from the Alexandria database"}, "values": {"plasma_frequency_eV": 1.39, "rms_fermi_velocity_1e5_m_per_s": 2.68, "resistivity_times_mean_free_path_1e-16_ohm_m2": 70.2, "lowest_plasma_frequency_eV": 0.55, "highest_plasma_frequency_eV": 2.23, "resistivity_times_mean_free_path_along_best_axis_1e-16_ohm_m2": 27.7, "resistivity_times_mean_free_path_along_worst_axis_1e-16_ohm_m2": 364}, "ground_state": {"method": "r²SCAN", "program": "dft", "energy_above_hull_meV_per_atom": 125, "magnetic_order": "none"}, "notes_on_the_results": {"notes": ["The plasma frequency is 2.23 eV along c, 0.74 along b and 0.55 along a, with a root mean square of 1.39. On their own k-mesh, these sums have 0.14 states per eV and atom at the Fermi level.", "The resistivity times λ is 27.7 × 10⁻¹⁶ Ω m² along c, 252 along b and 364 along a, with a harmonic mean of 70.2.", "The remaining notes are on the crystal's structure and ground state.", "The crystal's relaxation began in space group C222_1 with 22 atoms in the primitive cell, and ended within 0.03 Å of the higher symmetry of space group Cmcm.", "The ground state's Fermi level lies about 0.8 eV above a gap of about 1.7 eV, with 2 electrons between them for every 22 atoms, and about 0.8 eV below a gap of about 1.3 eV, with 2 holes between them for every 22 atoms.", "By the formula's charges, its Te has a partly filled s shell, so in the real crystal those ions may split into two valences and open a gap. In our tests BaBiO₃, SrBiO₃ and BiO₂ were metals with one Bi site, but had gaps in lower forms with two."]}, "run_times": {"this_property": ["r²SCAN single point with band energies, 10 runs (22 atoms, 144 k-points): from 19 s (bands at 60 k-points) to 1.8 min (bands at 1,044 k-points) on 16 vCPUs (AMD EPYC), summing to 11 min.", "BoltzTraP2, band interpolation and Boltzmann transport, 5 runs (22 atoms, 2 bands): from 2 s (60 irreducible k-points) to 26 s (2,088 irreducible k-points) on 4 vCPUs (AMD EPYC), summing to 38 s.", "Together these used 2.9 vCPU-hours."]}}